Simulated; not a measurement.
{"formula": "RbTl2ZnCl5", "space_group": "I4/mcm", "property": "relaxed structure and formation energy", "method": {"name": "r²SCAN+rVV10", "program": "our DFT code"}, "notes": ["A learned potential took the relaxation's first steps, and DFT finished it. No distortion of lower symmetry was looked for, except any that an order of spins or orbitals brings, so the crystal may be unstable against one.", "The values with spin–orbit coupling rest on a further run, with no atom moved. All the others leave it out. In our tests on six compounds, our DFT code and VASP differed by 0.01 eV per atom on average in the coupling's effect on the formation energy.", "The hull is built from a list of measured and predicted phases of these elements, in the same method. Most of those were relaxed by a learned potential and then loosely by DFT, which in a few left the potential's cell as it was.", "Without spin–orbit coupling, which lowers free atoms of Tl, Pb, Bi and Po, the cohesive energy is too high.", "A label such as Cl1 counts that element's sites, in the structure's order.", "The formation energy is relative to bcc Rb, hcp Tl, hcp Zn and Cl₂ molecules.", "Our list of phases has no other structure of this formula, so none was compared.", "Without spin–orbit coupling, the gap in r²SCAN+rVV10 of a halide of Tl or Pb is typically about 10% too narrow.", "With spin–orbit coupling a gap in r²SCAN+rVV10 is usually too narrow, so it needn't be nearer the real one than the gap without."], "values": {"formation_energy_eV_per_atom": -1.577, "energy_above_hull_meV_per_atom": 0, "cohesive_energy_eV_per_atom": 3.11, "band_gap_eV": 3.6, "gap_is_direct": true, "least_direct_gap_eV": 3.6, "density_g_per_cm3": 4.91, "volume_Å3_per_atom": 27.7, "magnetic_order": "none", "formation_energy_with_spin_orbit_eV_per_atom": -1.537, "band_gap_with_spin_orbit_eV": 3.33, "least_direct_gap_with_spin_orbit_eV": 3.33, "dimensions_of_bonding": 3, "is_polar": false, "nearest_neighbours_Å": {"Zn–Cl": 2.26, "Tl–Cl": 3.14, "Rb–Cl": 3.45}, "neighbours": {"Rb": "10 Cl (8 at 3.45 and 2 at 3.60 Å)", "Tl": "8 Cl (2 at 3.14, 2 at 3.15 and 4 at 3.41 Å) and 1 Tl at 3.71 Å", "Zn": "4 Cl at 2.26 Å [ZnCl₄ tetrahedron, angles 105 to 112°]", "Cl1": "4 Tl at 3.14 Å and 2 Rb at 3.60 Å", "Cl2": "1 Zn at 2.26 Å, 3 Tl (1 at 3.15 and 2 at 3.41 Å) and 2 Rb at 3.45 Å"}, "lowest_mixture_of_other_formulas": [{"formula": "Tl3ZnCl5", "space_group": "I4/mcm", "share_of_atoms": 0.5, "formation_energy_eV_per_atom": -1.317, "structure_is_from": "Alexandria"}, {"formula": "Rb2ZnCl4", "space_group": "Pnma", "share_of_atoms": 0.389, "formation_energy_eV_per_atom": -1.991, "structure_is_from": "the Materials Project"}, {"formula": "TlCl", "space_group": "Pm-3m", "share_of_atoms": 0.111, "formation_energy_eV_per_atom": -1.214, "structure_is_from": "the Materials Project"}], "energy_above_that_mixture_meV_per_atom": -9}, "structure": {"cell": {"a": 8.321, "c": 14.403}, "sites": [["Rb", "4a", 0, 0, 0.25], ["Tl", "8h", 0.1576, 0.6576, 0], ["Zn", "4b", 0, 0.5, 0.25], ["Cl", "4c", 0, 0, 0], ["Cl", "16l", 0.1524, 0.6524, 0.3456]], "relaxed_in": "r²SCAN+rVV10", "before_relaxation": {"source": "a calculated one from the Alexandria database", "space_group": "I4/mcm", "cell": {"a": 8.637, "c": 14.727}, "sites": [["Rb", "4a", 0, 0, 0.25], ["Tl", "8h", 0.1659, 0.6659, 0], ["Zn", "4b", 0, 0.5, 0.25], ["Cl", "4c", 0, 0, 0], ["Cl", "16l", 0.1476, 0.6476, 0.3455]]}}, "notes_on_the_results": {"notes": ["Through its 8 Cl, Tl shares faces with 5 Tl, edges with 2 Zn, and corners with 2 Tl and 2 Zn. Through its 4 Cl, Zn shares edges with 4 Tl, and corners with 4 Tl. That count leaves out Rb.", "The relaxed crystal is itself among the listed phases, one from Alexandria.", "No moments survive from a start with parallel spins.", "The band gap is direct, at the zone-boundary point k = (0, 0, 1). Here k is in the reciprocal axes of the conventional cell."], "on_the_method": {"known_error": "On compounds with a large volume per atom in our tests, it missed measured formation enthalpies by 0.06 eV per atom and volumes by 1.7% on average. Its competing phases and elements may have used any of our builds. Put on one zero, their energies agreed within 0.13 meV per atom in nine of ten, but about one magnetic run in fifty ended in another state."}}, "run_times": {"relaxation_and_ground_state": ["The learned potential PET-MAD, first guess at the structure, which DFT may not use (18 atoms): 14 s on 4 vCPUs (Intel Xeon).", "Our DFT code, r²SCAN+rVV10 single point, 2 runs (18 atoms, 16 k-points): 6 s and 10 s (spin-polarised) on 4 vCPUs (AMD EPYC).", "Our DFT code, r²SCAN+rVV10 relaxation (18 atoms, 16 k-points, 6 steps): 13 s on 4 vCPUs (AMD EPYC).", "Our DFT code, r²SCAN+rVV10 relaxation (18 atoms, 75 k-points, 2 steps): 5 s on 16 vCPUs (AMD EPYC).", "Our DFT code, r²SCAN+rVV10 single point with band energies (18 atoms, 16 k-points, bands at 38 k-points): 7 s on 16 vCPUs (AMD EPYC).", "Our DFT code, r²SCAN+rVV10 single point with band energies (18 atoms, 16 k-points, bands at 11 k-points): 10 s on 4 vCPUs (AMD EPYC).", "Our DFT code, r²SCAN+rVV10+SOC single point with band energies, 2 runs (18 atoms, 16 k-points): 24 s (bands at 7 k-points) and 30 s (with a search for the band edges over many further k-points) on 16 vCPUs.", "Together these used 21 vCPU-minutes."]}}